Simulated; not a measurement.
{"series": "Responses to fields and strains: GaN with 12 X on cation sites and 12 Ti on cation sites, in a cell of 48 formula units, stress-free", "what_changes": "the element X", "about": "These values are gathered from the members' own records, and the series may have further members that aren't given here. A pair of members is compared in the methods that have both. The methods disagree on it if two put it in opposite orders, each by more than any stated margin, and it's otherwise too close to tell if one is within that margin. Signs are counted likewise. A percentage is null where the mean size is within the margin. Agreement between methods doesn't show that they're right.", "quantities": [{"quantity": "the wurtzite phase's static permittivity along c", "methods_and_checks": ["DFT, for one domain at 0 K, from structures that the learned potential PET-MAD proposed. Each functional has its own relaxations. Against measurements, the static permittivity of stress-free cells in r²SCAN+rVV10 had errors of +0 to +1% (2 values) in GaN."], "members": [{"member": "Mg", "r²SCAN+rVV10": 12.77, "r²SCAN": 12.84, "PBEsol": 13.71, "LDA": 13.32, "HSE06": 12.51}, {"member": "Ca", "r²SCAN+rVV10": 14.19, "r²SCAN": 14.29, "PBEsol": 15.16, "LDA": 14.8, "HSE06": 13.85}, {"member": "Zn", "r²SCAN+rVV10": 13.78, "r²SCAN": 13.91, "PBEsol": 14.84, "LDA": 14.38, "HSE06": 13.45}, {"member": "Sr", "r²SCAN+rVV10": 15.35, "r²SCAN": 15.37, "PBEsol": 16.24, "LDA": 15.91, "HSE06": 14.89}], "agreement": {"margin": 0.05, "all methods": {"on_each_member's_sign": {"agree": 4, "disagree": 0}, "on_each_pair's_order": {"agree": 6, "disagree": 0}}, "r²SCAN against r²SCAN+rVV10": {"on_each_member's_sign": {"agree": 4, "disagree": 0}, "on_each_pair's_order": {"agree": 6, "disagree": 0}, "mean_difference": 0.08, "mean_absolute_difference_as_percent_of_the_mean_size": 0.6, "mean_absolute_difference_in_changes_between_members_as_percent_of_their_mean_size": 4.4}, "PBEsol against r²SCAN+rVV10": {"on_each_member's_sign": {"agree": 4, "disagree": 0}, "on_each_pair's_order": {"agree": 6, "disagree": 0}, "mean_difference": 0.965, "mean_absolute_difference_as_percent_of_the_mean_size": 6.9, "mean_absolute_difference_in_changes_between_members_as_percent_of_their_mean_size": 6.6}, "LDA against r²SCAN+rVV10": {"on_each_member's_sign": {"agree": 4, "disagree": 0}, "on_each_pair's_order": {"agree": 6, "disagree": 0}, "mean_difference": 0.58, "mean_absolute_difference_as_percent_of_the_mean_size": 4.1, "mean_absolute_difference_in_changes_between_members_as_percent_of_their_mean_size": 2.7}, "HSE06 against r²SCAN+rVV10": {"on_each_member's_sign": {"agree": 4, "disagree": 0}, "on_each_pair's_order": {"agree": 6, "disagree": 0}, "mean_difference": -0.347, "mean_absolute_difference_as_percent_of_the_mean_size": 2.5, "mean_absolute_difference_in_changes_between_members_as_percent_of_their_mean_size": 7.5}}}, {"quantity": "the wurtzite phase's e33, in C/m²", "methods_and_checks": ["DFT, for one domain at 0 K, from structures that the learned potential PET-MAD proposed. Each functional has its own relaxations. This quantity wasn't checked against measurements in GaN."], "members": [{"member": "Mg", "r²SCAN+rVV10": 1.36, "r²SCAN": 1.28, "PBEsol": 1.36, "LDA": 1.45, "HSE06": 1.28}, {"member": "Ca", "r²SCAN+rVV10": 1.52, "r²SCAN": 1.42, "PBEsol": 1.53, "LDA": 1.65, "HSE06": 1.4}, {"member": "Zn", "r²SCAN+rVV10": 1.05, "r²SCAN": 0.96, "PBEsol": 1.04, "LDA": 1.12, "HSE06": 0.96}, {"member": "Sr", "r²SCAN+rVV10": 1.17, "r²SCAN": 1.09, "PBEsol": 1.22, "LDA": 1.33, "HSE06": 1.08}], "agreement": {"margin": 0.015, "all methods": {"on_each_member's_sign": {"agree": 4, "disagree": 0}, "on_each_pair's_order": {"agree": 6, "disagree": 0}}, "r²SCAN against r²SCAN+rVV10": {"on_each_member's_sign": {"agree": 4, "disagree": 0}, "on_each_pair's_order": {"agree": 6, "disagree": 0}, "mean_difference": -0.0875, "mean_absolute_difference_as_percent_of_the_mean_size": 6.9, "mean_absolute_difference_in_changes_between_members_as_percent_of_their_mean_size": 4.4}, "PBEsol against r²SCAN+rVV10": {"on_each_member's_sign": {"agree": 4, "disagree": 0}, "on_each_pair's_order": {"agree": 6, "disagree": 0}, "mean_difference": 0.0125, "mean_absolute_difference_as_percent_of_the_mean_size": 1.4, "mean_absolute_difference_in_changes_between_members_as_percent_of_their_mean_size": 11.9}, "LDA against r²SCAN+rVV10": {"on_each_member's_sign": {"agree": 4, "disagree": 0}, "on_each_pair's_order": {"agree": 6, "disagree": 0}, "mean_difference": 0.112, "mean_absolute_difference_as_percent_of_the_mean_size": 8.8, "mean_absolute_difference_in_changes_between_members_as_percent_of_their_mean_size": 19.4}, "HSE06 against r²SCAN+rVV10": {"on_each_member's_sign": {"agree": 4, "disagree": 0}, "on_each_pair's_order": {"agree": 6, "disagree": 0}, "mean_difference": -0.095, "mean_absolute_difference_as_percent_of_the_mean_size": 7.5, "mean_absolute_difference_in_changes_between_members_as_percent_of_their_mean_size": 7.5}}}, {"quantity": "the wurtzite phase's d33 with its plane clamped, in pm/V", "methods_and_checks": ["DFT, for one domain at 0 K, from structures that the learned potential PET-MAD proposed. Each functional has its own relaxations. This quantity wasn't checked against measurements in GaN."], "members": [{"member": "Mg", "r²SCAN+rVV10": 5.51, "r²SCAN": 5.16, "PBEsol": 5.86, "LDA": 5.96, "HSE06": 5.11}, {"member": "Ca", "r²SCAN+rVV10": 7.85, "r²SCAN": 7.33, "PBEsol": 8.39, "LDA": 8.71, "HSE06": 7.0}, {"member": "Zn", "r²SCAN+rVV10": 3.59, "r²SCAN": 3.32, "PBEsol": 3.76, "LDA": 3.81, "HSE06": 3.29}, {"member": "Sr", "r²SCAN+rVV10": 5.88, "r²SCAN": 5.52, "PBEsol": 6.51, "LDA": 6.74, "HSE06": 5.36}], "agreement": {"margin": 0.05, "all methods": {"on_each_member's_sign": {"agree": 4, "disagree": 0}, "on_each_pair's_order": {"agree": 6, "disagree": 0}}, "r²SCAN against r²SCAN+rVV10": {"on_each_member's_sign": {"agree": 4, "disagree": 0}, "on_each_pair's_order": {"agree": 6, "disagree": 0}, "mean_difference": -0.375, "mean_absolute_difference_as_percent_of_the_mean_size": 6.6, "mean_absolute_difference_in_changes_between_members_as_percent_of_their_mean_size": 5.8}, "PBEsol against r²SCAN+rVV10": {"on_each_member's_sign": {"agree": 4, "disagree": 0}, "on_each_pair's_order": {"agree": 6, "disagree": 0}, "mean_difference": 0.423, "mean_absolute_difference_as_percent_of_the_mean_size": 7.4, "mean_absolute_difference_in_changes_between_members_as_percent_of_their_mean_size": 11.9}, "LDA against r²SCAN+rVV10": {"on_each_member's_sign": {"agree": 4, "disagree": 0}, "on_each_pair's_order": {"agree": 6, "disagree": 0}, "mean_difference": 0.598, "mean_absolute_difference_as_percent_of_the_mean_size": 10.5, "mean_absolute_difference_in_changes_between_members_as_percent_of_their_mean_size": 17.7}, "HSE06 against r²SCAN+rVV10": {"on_each_member's_sign": {"agree": 4, "disagree": 0}, "on_each_pair's_order": {"agree": 6, "disagree": 0}, "mean_difference": -0.517, "mean_absolute_difference_as_percent_of_the_mean_size": 9.1, "mean_absolute_difference_in_changes_between_members_as_percent_of_their_mean_size": 13.5}}}, {"quantity": "the wurtzite phase's thickness coupling kt², in %", "methods_and_checks": ["DFT, for one domain at 0 K, from structures that the learned potential PET-MAD proposed. Each functional has its own relaxations. This quantity wasn't checked against measurements in GaN."], "members": [{"member": "Mg", "r²SCAN+rVV10": 6.2, "r²SCAN": 5.5, "PBEsol": 6.2, "LDA": 6.8, "HSE06": 5.6}, {"member": "Ca", "r²SCAN+rVV10": 8.7, "r²SCAN": 7.6, "PBEsol": 8.7, "LDA": 9.9, "HSE06": 7.4}, {"member": "Zn", "r²SCAN+rVV10": 3.0, "r²SCAN": 2.5, "PBEsol": 2.9, "LDA": 3.3, "HSE06": 2.6}, {"member": "Sr", "r²SCAN+rVV10": 4.8, "r²SCAN": 4.2, "PBEsol": 5.2, "LDA": 6.0, "HSE06": 4.2}], "agreement": {"margin": 0.15, "all methods": {"on_each_member's_sign": {"agree": 4, "disagree": 0}, "on_each_pair's_order": {"agree": 6, "disagree": 0}}, "r²SCAN against r²SCAN+rVV10": {"on_each_member's_sign": {"agree": 4, "disagree": 0}, "on_each_pair's_order": {"agree": 6, "disagree": 0}, "mean_difference": -0.725, "mean_absolute_difference_as_percent_of_the_mean_size": 12.8, "mean_absolute_difference_in_changes_between_members_as_percent_of_their_mean_size": 10.3}, "PBEsol against r²SCAN+rVV10": {"on_each_member's_sign": {"agree": 4, "disagree": 0}, "on_each_pair's_order": {"agree": 6, "disagree": 0}, "mean_difference": 0.075, "mean_absolute_difference_as_percent_of_the_mean_size": 2.2, "mean_absolute_difference_in_changes_between_members_as_percent_of_their_mean_size": 8.1}, "LDA against r²SCAN+rVV10": {"on_each_member's_sign": {"agree": 4, "disagree": 0}, "on_each_pair's_order": {"agree": 6, "disagree": 0}, "mean_difference": 0.825, "mean_absolute_difference_as_percent_of_the_mean_size": 14.5, "mean_absolute_difference_in_changes_between_members_as_percent_of_their_mean_size": 17.8}, "HSE06 against r²SCAN+rVV10": {"on_each_member's_sign": {"agree": 4, "disagree": 0}, "on_each_pair's_order": {"agree": 6, "disagree": 0}, "mean_difference": -0.725, "mean_absolute_difference_as_percent_of_the_mean_size": 12.8, "mean_absolute_difference_in_changes_between_members_as_percent_of_their_mean_size": 14.6}}}, {"quantity": "the wurtzite phase's C33, in GPa", "methods_and_checks": ["DFT, for one domain at 0 K, from structures that the learned potential PET-MAD proposed. Each functional has its own relaxations. Against measurements, the stiffness of stress-free cells in r²SCAN+rVV10 had errors of −2 to +5% (5 values) in GaN."], "members": [{"member": "Mg", "r²SCAN+rVV10": 247.0, "r²SCAN": 248.0, "PBEsol": 232.0, "LDA": 244.0, "HSE06": 251.0}, {"member": "Ca", "r²SCAN+rVV10": 193.0, "r²SCAN": 194.0, "PBEsol": 182.0, "LDA": 189.0, "HSE06": 199.0}, {"member": "Zn", "r²SCAN+rVV10": 291.0, "r²SCAN": 289.0, "PBEsol": 277.0, "LDA": 295.0, "HSE06": 290.0}, {"member": "Sr", "r²SCAN+rVV10": 198.0, "r²SCAN": 197.0, "PBEsol": 187.0, "LDA": 197.0, "HSE06": 201.0}], "agreement": {"margin": 1.5, "all methods": {"on_each_member's_sign": {"agree": 4, "disagree": 0}, "on_each_pair's_order": {"agree": 6, "disagree": 0}}, "r²SCAN against r²SCAN+rVV10": {"on_each_member's_sign": {"agree": 4, "disagree": 0}, "on_each_pair's_order": {"agree": 6, "disagree": 0}, "mean_difference": -0.25, "mean_absolute_difference_as_percent_of_the_mean_size": 0.5, "mean_absolute_difference_in_changes_between_members_as_percent_of_their_mean_size": 3.2}, "PBEsol against r²SCAN+rVV10": {"on_each_member's_sign": {"agree": 4, "disagree": 0}, "on_each_pair's_order": {"agree": 6, "disagree": 0}, "mean_difference": -12.8, "mean_absolute_difference_as_percent_of_the_mean_size": 5.5, "mean_absolute_difference_in_changes_between_members_as_percent_of_their_mean_size": 4.4}, "LDA against r²SCAN+rVV10": {"on_each_member's_sign": {"agree": 4, "disagree": 0}, "on_each_pair's_order": {"agree": 6, "disagree": 0}, "mean_difference": -1.0, "mean_absolute_difference_as_percent_of_the_mean_size": 1.3, "mean_absolute_difference_in_changes_between_members_as_percent_of_their_mean_size": 7.6}, "HSE06 against r²SCAN+rVV10": {"on_each_member's_sign": {"agree": 4, "disagree": 0}, "on_each_pair's_order": {"agree": 6, "disagree": 0}, "mean_difference": 3.0, "mean_absolute_difference_as_percent_of_the_mean_size": 1.5, "mean_absolute_difference_in_changes_between_members_as_percent_of_their_mean_size": 6.4}}}]}